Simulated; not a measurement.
{"formula": "Mo3FePtN", "space_group": "P2_13", "property": "relaxed structure and formation energy", "method": {"name": "r²SCAN", "program": "dft", "known_error": "On magnetic metals in our tests, it missed measured formation enthalpies by 0.08 eV per atom and volumes by 2% on average. Its competing phases and elements may have used any of our builds. Put on one zero, their energies agreed within 0.13 meV per atom in nine of ten, but about one magnetic run in fifty ended in another state."}, "notes": ["A learned potential took the relaxation's first steps, and DFT finished it. No distortion of lower symmetry was looked for, except any that an order of spins or orbitals brings, so the crystal may be unstable against one.", "The values with spin–orbit coupling rest on a further run, with no atom moved and the spins started along c. All the others leave it out.", "The hull is built from a list of measured and predicted phases of these elements, in the same method. Most of those were relaxed by a learned potential and then loosely by DFT, which in a few left the potential's cell as it was.", "In our tests the cohesive energies of 22 transition metals missed by 0.4 eV per atom on average, and a compound carries its elements' errors in proportion.", "The states at the Fermi level are averaged over about 0.1 eV.", "Our list of phases has no other structure of this formula, so none was compared.", "The relaxed crystal is itself among the listed phases, one from the Materials Project.", "r²SCAN can give a metal moments that are too large, or that the real one lacks, and can choose the wrong order."], "values": {"formation_energy_eV_per_atom": -0.331, "energy_above_hull_meV_per_atom": 0, "cohesive_energy_eV_per_atom": 5.67, "band_gap_eV": 0.0, "states_at_fermi_level_per_eV_per_atom": 0.58, "unenhanced_sommerfeld_coefficient_mJ_per_K2_per_mol_of_atoms": 1.36, "density_g_per_cm3": 11.76, "volume_Å3_per_atom": 13.01, "magnetic_order": "ferromagnetic", "kind_of_order_is_decided_in_this_method": true, "net_moment_μB_per_formula_unit": 2.7, "formation_energy_with_spin_orbit_eV_per_atom": -0.33, "band_gap_with_spin_orbit_eV": 0.0, "states_at_fermi_level_with_spin_orbit_per_eV_per_atom": 0.57, "dimensions_of_bonding": 3, "is_polar": false, "nearest_neighbours_Å": {"Mo–N": 2.11, "Fe–Pt": 2.52}, "neighbours": {"Mo": "2 N at 2.11 and 2.14 Å (156° apart), 3 Fe (2 at 2.77 and 1 at 2.94 Å), 6 Mo (2 at 2.80, 2 at 2.82 and 2 at 2.92 Å) and 3 Pt (1 at 2.81, 1 at 2.84 and 1 at 2.87 Å)", "Fe": "3 Pt at 2.52 Å and 9 Mo (6 at 2.77 and 3 at 2.94 Å)", "Pt": "3 Fe at 2.52 Å and 9 Mo (3 at 2.81, 3 at 2.84 and 3 at 2.87 Å)", "N": "6 Mo (3 at 2.11 and 3 at 2.14 Å)"}, "lowest_mixture_of_other_formulas": [{"formula": "Mo5N6", "space_group": "P6_3/mcm", "share_of_atoms": 0.306, "formation_energy_eV_per_atom": -0.595, "structure_is_by_analogy": true}, {"formula": "MoPt", "space_group": "Pmma", "share_of_atoms": 0.267, "formation_energy_eV_per_atom": -0.348, "structure_is_from": "the Materials Project"}, {"formula": "Mo", "share_of_atoms": 0.228}, {"formula": "Fe5Pt", "space_group": "Cmmm", "share_of_atoms": 0.2, "formation_energy_eV_per_atom": -0.16, "structure_is_from": "Alexandria"}], "energy_above_that_mixture_meV_per_atom": -25}, "structure": {"cell": {"a": 6.785}, "sites": [["Mo", "12b", 0.0385, 0.127, 0.8007], ["Fe", "4a", 0.18, 0.18, 0.18], ["Pt", "4a", 0.5656, 0.5656, 0.5656], ["N", "4a", 0.8738, 0.8738, 0.8738]], "relaxed_in": "r²SCAN", "before_relaxation": {"source": "a calculated one from the Materials Project", "space_group": "P2_13", "cell": {"a": 6.781}, "sites": [["Mo", "12b", 0.0418, 0.1289, 0.8038], ["Fe", "4a", 0.1843, 0.1843, 0.1843], ["Pt", "4a", 0.5625, 0.5625, 0.5625], ["N", "4a", 0.8745, 0.8745, 0.8745]]}}, "notes_on_the_results": {"notes": ["The formation energy is relative to bcc Mo, ferromagnetic bcc Fe, fcc Pt and N₂ molecules."]}, "run_times": {"relaxation_and_ground_state": ["The learned potential PET-OMat, first guess at the structure, which DFT may not use (24 atoms): 9 s on 4 vCPUs (Intel Xeon).", "r²SCAN single point, 2 runs (24 atoms): 26 s (128 k-points, light settings) and 33 s (32 k-points, spin-polarised) on 4 vCPUs (Intel Xeon).", "r²SCAN single point, 9 runs (spin-polarised): from 10 s (24 atoms, 128 k-points, light settings) to 2.0 min (48 atoms, 144 k-points) on 16 vCPUs, summing to 9.5 min.", "r²SCAN relaxation, 2 runs (spin-polarised): 21 s (24 atoms, 128 k-points, 5 steps) and 4.1 min (48 atoms, 64 k-points, 6 steps) on 16 vCPUs.", "r²SCAN single point with band energies (24 atoms, 432 k-points, bands at 58 k-points, spin-polarised): 40 s on 16 vCPUs (AMD EPYC).", "r²SCAN single point with density of states (24 atoms, 54 k-points, 432-point k-mesh for the density of states, spin-polarised): 23 s on 16 vCPUs (Intel Xeon).", "r²SCAN+SOC single point with density of states (24 atoms, 54 k-points, 432-point k-mesh for the density of states): 1.8 min on 16 vCPUs (AMD EPYC).", "Together these used 4.6 vCPU-hours."]}}